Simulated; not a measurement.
{"formula": "TiTa", "space_group": "P2_1/m", "property": "plasma frequency and Fermi velocity", "method": {"name": "r²SCAN", "program": "The DFT code and BoltzTraP2 26.3.1", "known_error": "In our tests on 28 metals, its plasma frequencies missed the measured ones by 13% in the median and were mostly too high, most of all in the magnets Fe and FeSn, at 1.7 and 2.6 times the measured."}, "notes": ["BoltzTraP2 interpolated the bands from 5351 irreducible k-points. The sums over the Fermi surface are at 300 K, without spin–orbit coupling. The plasma frequency is Drude's, unscreened. All electrons are taken to have one mean free path λ, which isn't calculated. Correlations that make electrons heavier are left out.", "These are the figures of the magnetic order that is given, and can change much with that order."], "caution": "The crystal's structure or ground state is in some doubt; see the notes after the results.", "values": {"plasma_frequency_eV": 3.18, "rms_fermi_velocity_1e5_m_per_s": 2.48, "resistivity_times_mean_free_path_1e-16_ohm_m2": 13.4, "lowest_plasma_frequency_eV": 2.87, "highest_plasma_frequency_eV": 3.47, "resistivity_times_mean_free_path_along_best_axis_1e-16_ohm_m2": 12.2, "resistivity_times_mean_free_path_along_worst_axis_1e-16_ohm_m2": 15.0, "spin_polarisation_of_current_percent": 7}, "structure": {"cell": {"a": 5.722, "b": 4.613, "c": 8.012, "beta": 91.32}, "sites": [["Ti", "2e", 0.0132, 0.25, 0.0861], ["Ti", "2e", 0.5149, 0.25, 0.088], ["Ti", "2e", 0.7542, 0.25, 0.7516], ["Ta", "2e", 0.2538, 0.25, 0.7588], ["Ta", "2e", 0.4196, 0.25, 0.4225], ["Ta", "2e", 0.9197, 0.25, 0.4176]], "relaxed_in": "r²SCAN", "starting_structure": "a calculated one from the Open Quantum Materials Database"}, "ground_state": {"method": "r²SCAN", "program": "dft", "energy_above_hull_meV_per_atom": 58, "magnetic_order": "ferrimagnetic", "kind_of_order_is_decided_in_this_method": false}, "notes_on_the_results": {"notes": ["The plasma frequency is 3.47 eV at 12° from a, 3.17 along b and 2.87 at 12° from the normal to the ab plane, with a root mean square of 3.18.", "The resistivity times λ is 12.2 × 10⁻¹⁶ Ω m² at 16° from a, 13.2 along b and 15.0 at 16° from the normal to the ab plane, with a harmonic mean of 13.4.", "The mean plasma frequency is 2.33 eV for the majority spin and 2.17 eV for the minority spin, which add in squares. In these sums the two spins have 0.59 and 0.52 states per eV and atom, with root-mean-square velocities of 2.49 and 2.46 × 10⁵ m/s. With one relaxation time, the current's spin polarisation is 7%, in favour of the majority spin.", "The remaining notes are on the crystal's structure and ground state.", "DFT often gives a metal weak moments that the real one lacks, so this one's may not be real."]}, "run_times": {"this_property": ["r²SCAN single point with band energies, 21 runs (12 atoms, 448 k-points, spin-polarised): from 42 s (bands at 102 k-points) to 69 s (bands at 594 k-points) on 16 vCPUs (AMD EPYC), summing to 21 min.", "BoltzTraP2, band interpolation and Boltzmann transport, 4 runs (12 atoms, 28 bands): from 5 s (102 irreducible k-points) to 26 s (1,936 irreducible k-points) on 4 vCPUs (AMD EPYC), summing to 44 s.", "BoltzTraP2, band interpolation and Boltzmann transport (12 atoms, 28 bands, 5,351 irreducible k-points): 79 s on 32 vCPUs (Intel Xeon).", "Together these used 6.4 vCPU-hours."]}}